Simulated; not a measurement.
{"formula": "RhPt12Ga3", "space_group": "P4/mmm", "property": "electric field gradients and quadrupole couplings", "method": {"name": "r²SCAN", "program": "dft", "known_error": "These runs use the DFT code's usual PAW data, as the ground state did."}, "notes": ["The gradients are for atoms at rest. Vzz is the tensor's principal value of largest size. A coupling is the size of eQVzz/h, for the isotope's tabulated quadrupole moment Q (Stone, IAEA, INDC(NDS)-0833, 2021). A site's number counts its element's sites in the structure's order.", "Spin–orbit coupling is left out, which can move the gradients at and beside Pt. In our tests it moved some heavy elements' by next to nothing, and Bi's in Bi₂Se₃ by over half.", "The gradients are those of the magnetic state, whose order, uneven filling of the orbitals or slight distortion can give a site a gradient or an asymmetry that the structure's symmetry forbids. Where it makes a site's atoms differ, the largest is given. An NQR line leaves out the hyperfine field of that order, which would split it.", "The remaining notes are on the crystal's structure and ground state.", "The magnetic orders were compared without spin–orbit coupling, which is strong on Rh, and can change which is lowest.", "r²SCAN can give a metal moments that are too large, or that the real one lacks, and can choose the wrong order."], "caution": "Some of these results are doubtful; see the notes after them.", "values": {"sites": {"Rh": {"Vzz_1e21_V_per_m2": 2.29, "asymmetry": 0.0}, "Pt1": {"Vzz_1e21_V_per_m2": 1.48, "asymmetry": 0.0, "Vzz_axis": "along c"}, "Pt2": {"Vzz_1e21_V_per_m2": -12.9, "asymmetry": 0.0, "Vzz_axis": "along c"}, "Pt3": {"Vzz_1e21_V_per_m2": -12.3, "asymmetry": 0.0, "Vzz_axis": "along c"}, "Pt4": {"Vzz_1e21_V_per_m2": -7.98, "asymmetry": 0.01, "Vzz_axis": "at right angles to c"}, "Pt5": {"Vzz_1e21_V_per_m2": -14.3, "asymmetry": 0.07, "Vzz_axis": "at right angles to c"}, "Ga1": {"Vzz_1e21_V_per_m2": -0.04}, "Ga2": {"Vzz_1e21_V_per_m2": -0.45, "asymmetry": 0.0, "isotope": "69Ga", "quadrupole_coupling_size_MHz": 1.85, "highest_NQR_line_MHz": 0.923}}}, "structure": {"cell": {"a": 3.919, "c": 15.587}, "sites": [["Rh", "1a", 0, 0, 0], ["Pt", "1c", 0.5, 0.5, 0], ["Pt", "1d", 0.5, 0.5, 0.5], ["Pt", "2h", 0.5, 0.5, 0.2499], ["Pt", "4i", 0, 0.5, 0.1257], ["Pt", "4i", 0, 0.5, 0.3748], ["Ga", "1b", 0, 0, 0.5], ["Ga", "2g", 0, 0, 0.2519]], "relaxed_in": "r²SCAN", "starting_structure": "a calculated one from the Alexandria database"}, "ground_state": {"method": "r²SCAN", "program": "dft", "energy_above_hull_meV_per_atom": 32, "magnetic_order": "ferromagnetic"}, "notes_on_the_results": {"notes": ["By Löwdin's projections in the DFT code, Pt2's d orbitals hold 8.95 electrons, and dxy + dx²−y² − (dxz + dyz)/2 − dz² is +0.06, with z along the axis of Vzz; Pt3's d orbitals hold 8.96 electrons, and dxy + dx²−y² − (dxz + dyz)/2 − dz² is +0.06, with z along the axis of Vzz; Pt5's d orbitals hold 8.96 electrons, and dxy + dx²−y² − (dxz + dyz)/2 − dz² is +0.05, with z along the axis of Vzz. These counts move charge from anions to cations, so they compare only between sites with like neighbours, and to about 0.03 electron. A positive imbalance makes Vzz more positive, but uneven p orbitals, which aren't counted, often outweigh it.", "The gradient at Pt1, Pt2, Pt3, Pt4 and Pt5 is what is left of large parts that cancel.", "At Rh, Ga1 and Ga2, a coarser mesh of k-points may change the gradient by up to a quarter, or by 0.04 × 10²¹ V/m² where it is small.", "We haven't compared a gradient at Pt1, Pt2, Pt3, Pt4 and Pt5 with measurement, so the known error doesn't cover it.", "At Ga1 the asymmetry comes out as 0.00, and 69Ga's coupling and highest NQR line as 0.165 and 0.082 MHz. Only Vzz is given as a value, and it shows only that the gradient is near zero, since in a metal so small a one may be mostly the k-mesh's noise."]}, "run_times": {"this_property": ["r²SCAN single point with electric field gradients (16 atoms, 768 k-points, spin-polarised): 2.5 min on 16 vCPUs (Intel Xeon).", "r²SCAN single point with electric field gradients on a coarser k-mesh as a check (16 atoms, 392 k-points, spin-polarised): 3.1 min on 4 vCPUs (Intel Xeon).", "r²SCAN single point (16 atoms, 1,152 k-points, spin-polarised): 78 s on 16 vCPUs (AMD EPYC).", "Together these used 73 vCPU-minutes."]}}